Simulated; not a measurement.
{"material": "AlN with Mg on 8.33% of the cation sites and Si on 8.33% of the cation sites, as a (0001) film at -1% biaxial strain", "series": ["AlN with 4 Mg on cation sites and 4 X on cation sites, in a cell of 48 formula units, as a film at -1% strain: the element X changes", "AlN with 4 Mg on cation sites and 4 Si on cation sites, in a cell of 48 formula units, as a film: the strain changes", "AlN with 4 X on cation sites and 4 Si on cation sites, in a cell of 48 formula units, as a film at -1% strain: the element X changes", "AlN with n Mg on cation sites and n Si on cation sites, in a cell of 48 formula units, as a film at -1% strain: the number n changes"], "method": "Plane-wave PAW DFT in our DFT code, with static nuclei, in a neutral periodic cell of 48 formula units, Al40Mg4Si4N48. Structures were searched with the learned potential PET-MAD, which also proposed the steps, and relaxed on r²SCAN+rVV10's forces at the k-point (¼, ¼, ¼). Values in r²SCAN, PBEsol and LDA are each relaxed again in that functional, on its own lattice, and HSE06's are single points on the r²SCAN+rVV10 structures. Energies, gaps and charges are taken on four k-points that include Γ, after a search for lower electronic states, which also tries spin in the main method, and in the others if the gap is narrow. A gap is between the last filled and the first empty level there, a defect's included. The smooth cutoff is centred at 570 eV, or 510 eV in HSE06. The film is a bulk cell with no surfaces, whose plane is held at this strain from the same composition's stress-free wurtzite phase (positive is tensile). Its height is free. The cations are in one fixed quasi-random arrangement. Coordinations are Hoppe's effective ones, with their weighted bond lengths. The dopants' and vacancies' sites aren't searched again in the reversed state, so it can differ in energy. Uniform reversal is a climbing elastic band on which the columns of atoms along c are held in step. The atoms are otherwise free. A barrier is its top over the starting state. That top wasn't tested for a second unstable direction, so a lower way may lie beside it. The polarisation is half the charge that a reversal moves along c, by Berry phases. Those phases, and the images' and the reversed state's energies, are at (¼, ¼, ¼). The steepest slope is the field along c at which the band's own path would run downhill throughout. Nothing is relaxed in a field, so it only estimates the intrinsic coercive field. Real films switch by nuclei and moving walls, at lower fields. The free path holds no atoms, and its barrier depends on the cell's size. It was searched with PET-MAD, on which its way between the saddles rests. The other methods have only the saddle that is highest in the main one.", "known_errors": ["The checks against measurements give mean differences, for r²SCAN+rVV10 unless another method is named. Our marks were set beforehand. A value's is in brackets, and changes between compositions or stresses have to be within 50% of their size, with 80% going the right way.", "The polarisation, against the remanent one of AlScN, AlBN, AlYN, AlGdN, GaScN and ZnMgO films: 7% off on 15 values (mark 10%); the changes are 37% off; 6 of 6 go the right way. This met our marks.", "The steepest slope of a uniform reversal's energy against its polarisation, in stress-free cells, against alloy films' coercive fields: 4.0 times as large on 9 values (mark 50%). This missed our marks. In clamped AlScN it's 6 times. Films switch by nuclei and moving walls.", "That slope's relative changes, against those of coercive fields: the changes are 39% off; 12 of 14 go the right way. This met our marks.", "Barriers have no measured values. Other dopants weren't checked, nor the effects of vacancies.", "VASP's r²SCAN+rVV10 differs by 1% on 6 barriers (of 228 meV per formula unit on average).", "In undoped crystals, on 24 barriers (of 409 meV per formula unit on average), the differences from the RPA are 3% for r²SCAN+rVV10, 4% for r²SCAN, 8% for PBEsol, 4% for LDA and 2% for HSE06.", "The free path is searched twice, the second time harder, and the lower sound one is kept. ", "Our DFT code warns that the Berry phases' mesh is coarse, but 2×2×4 k-points changed 7 polarisations by 0.2% at most.", "Another quasi-random arrangement of the dopants changed 12 uniform barriers by 4% on average, and 19 meV per formula unit at most."], "starting_state": {"r²SCAN+rVV10": {"a_A": 3.078, "c_A": 5.011, "c_over_a": 1.628, "mean_u": 0.3789, "least_and_most_buckling_of_a_column_A": [0.51, 0.69], "volume_per_cation_site_A3": 20.56, "by_element": {"Al": {"coordination": 3.9, "bond_A": 1.876, "bader_charge_e": 2.5}, "Mg": {"coordination": 4.0, "bond_A": 2.012, "bader_charge_e": 1.69}, "Si": {"coordination": 3.9, "bond_A": 1.773, "bader_charge_e": 3.15}, "N": {"coordination": 3.8, "bond_A": 1.871, "bader_charge_e": -2.49}}, "mean_stress_in_the_plane_GPa": -4.9}, "gap_eV": {"r²SCAN+rVV10": 4.32, "HSE06": 5.11}}, "uniform_reversal": {"by the layered hexagonal structure": {"motion": "Each buckled layer flattens, and buckles the other way.", "barrier_meV_per_formula_unit": {"r²SCAN+rVV10": 498.9, "r²SCAN": 503.0, "PBEsol": 459.3, "LDA": 468.1, "HSE06": 495.2}, "polarisation_uC_per_cm2": {"r²SCAN+rVV10": 140.0, "r²SCAN": 139.7, "PBEsol": 139.0, "LDA": 141.3}, "steepest_slope_as_a_field_there_and_back_MV_per_cm": {"r²SCAN+rVV10": [42.9, 42.7], "r²SCAN": [42.7, 42.5], "PBEsol": [39.9, 39.4], "LDA": [41.4, 41.1]}, "reversed_state's_energy_meV_per_formula_unit": {"r²SCAN+rVV10": 2.1, "r²SCAN": 2.1, "PBEsol": 2.0, "LDA": 2.0}, "r²SCAN+rVV10": {"anions'_mean_travel_against_the_cations_A": 1.214, "effective_charge_of_an_anion_over_that_travel_e": -2.96, "images": {"charge_switched_uC_per_cm2": [0.0, 7.8, 20.1, 37.8, 63.0, 98.4, 139.6, 176.8, 212.7, 242.7, 261.7, 272.8, 279.9], "energy_meV_per_formula_unit": [0.0, 25.6, 91.9, 187.0, 310.8, 442.2, 499.2, 453.0, 330.4, 187.0, 84.4, 25.1, 2.1], "largest_force_left_eV_per_A": 0.02}}, "top": {"r²SCAN+rVV10": {"a_A": 3.078, "c_A": 4.475, "c_over_a": 1.454, "mean_u": 0.4999, "least_and_most_buckling_of_a_column_A": [-0.01, 0.01], "volume_per_cation_site_A3": 18.36, "by_element": {"Al": {"coordination": 3.4, "bond_A": 1.801, "bader_charge_e": 2.53}, "Mg": {"coordination": 3.7, "bond_A": 1.915, "bader_charge_e": 1.69}, "Si": {"coordination": 3.3, "bond_A": 1.71, "bader_charge_e": 3.19}, "N": {"coordination": 3.4, "bond_A": 1.798, "bader_charge_e": -2.51}}, "mean_stress_in_the_plane_GPa": -40.2}, "gap_eV": {"r²SCAN+rVV10": 3.92, "HSE06": 4.62}}}}, "lowest_free_path_found": {"search": "PET-MAD relaxed 10 paths, towards 1 reversed state. The one that was kept, by its r²SCAN+rVV10 top, began as the route by the layered hexagonal structure, taken by single columns. It has 21 high summits in PET-MAD, of which r²SCAN+rVV10 refined 1.", "barrier_meV_per_formula_unit": {"r²SCAN+rVV10": 86.7, "r²SCAN": 82.9, "PBEsol": 84.9, "LDA": 88.4, "HSE06": 83.5}, "r²SCAN+rVV10": {"barrier_eV_per_cell": 4.16, "barrier_over_the_lowest_uniform_one": 0.17, "columns_at_the_top": {"under a fifth of the way": 13, "on their way": 1, "over four fifths of the way": 10}}, "top": {"r²SCAN+rVV10": {"a_A": 3.078, "c_A": 5.096, "c_over_a": 1.656, "mean_u": 0.4833, "least_and_most_buckling_of_a_column_A": [-0.7, 0.72], "volume_per_cation_site_A3": 20.91, "by_element": {"Al": {"coordination": 3.9, "bond_A": 1.869, "bader_charge_e": 2.5}, "Mg": {"coordination": 3.9, "bond_A": 2.004, "bader_charge_e": 1.69}, "Si": {"coordination": 4.0, "bond_A": 1.766, "bader_charge_e": 3.16}, "N": {"coordination": 3.8, "bond_A": 1.864, "bader_charge_e": -2.49}}, "mean_stress_in_the_plane_GPa": -6.1}, "gap_eV": {"r²SCAN+rVV10": 3.93, "HSE06": 4.68}}}, "changes": {"from": "AlN with Mg on 8.33% of the cation sites and Si on 8.33% of the cation sites, as a (0001) film at 0% biaxial strain", "the barrier to uniform reversal by the layered hexagonal structure, in meV per formula unit": {"r²SCAN+rVV10": 78.4, "r²SCAN": 76.6, "PBEsol": 76.9, "LDA": 80.5, "HSE06": 77.6, "methods_agree_on_the_sign": "yes"}, "the barrier on the lowest free path found, in meV per formula unit": {"r²SCAN+rVV10": 3.6, "r²SCAN": 3.3, "PBEsol": 3.7, "LDA": 4.0, "HSE06": 3.4, "methods_agree_on_the_sign": "yes"}, "the polarisation that reverses by the layered hexagonal structure, in μC/cm²": {"r²SCAN+rVV10": 4.8, "r²SCAN": 4.7, "PBEsol": 5.0, "LDA": 5.1, "methods_agree_on_the_sign": "yes"}}, "r²SCAN+rVV10_structure_at_the_top_by_the_layered_hexagonal_structure": {"cell_A": [[9.234, 0.0, 0.0], [0.0, 10.663, 0.0], [0.0, 0.0, 8.95]], "fractional_positions": {"Al": "0.0032 0.0002 0.9763; 0.1682 0.2469 0.9774; 0.9981 0.1685 0.2206; 0.1699 0.4200 0.2107; 0.9976 0.0004 0.4634; 0.1660 0.2543 0.4619; 0.9996 0.1660 0.7190; 0.1614 0.4104 0.7288; 0.0002 0.5007 0.9671; 0.1656 0.7538 0.9537; 0.0019 0.6665 0.2228; 0.1691 0.9141 0.2320; 0.0014 0.4995 0.4720; 0.1683 0.7461 0.4857; 0.9984 0.6659 0.7175; 0.1645 0.9211 0.7074; 0.3325 0.9995 0.9756; 0.4957 0.2512 0.9614; 0.3359 0.1669 0.2335; 0.4977 0.4213 0.2130; 0.5006 0.2536 0.4777; 0.3310 0.1631 0.7059; 0.3328 0.4994 0.9377; 0.5024 0.7486 0.9498; 0.5007 0.9120 0.2204; 0.4994 0.7457 0.4894; 0.5017 0.9208 0.7192; 0.8342 0.2527 0.9655; 0.6632 0.1697 0.2079; 0.6670 0.0007 0.4649; 0.8305 0.2484 0.4738; 0.6666 0.1639 0.7314; 0.8364 0.4152 0.7178; 0.6669 0.5003 0.9502; 0.8345 0.7476 0.9678; 0.8310 0.9164 0.2091; 0.6648 0.4989 0.4887; 0.8337 0.7533 0.4722; 0.6728 0.6695 0.7151; 0.8345 0.9187 0.7310", "Mg": "0.3364 0.9984 0.4652; 0.5026 0.4130 0.7263; 0.3322 0.6719 0.7332; 0.6643 0.0000 0.9737", "Si": "0.3351 0.6633 0.2054; 0.3326 0.5011 0.5014; 0.8321 0.4185 0.2219; 0.6661 0.6633 0.2257", "N": "0.9998 0.9997 0.2207; 0.1665 0.2535 0.2211; 0.9992 0.1696 0.4633; 0.1749 0.4243 0.4672; 0.9987 0.0026 0.7188; 0.1643 0.2476 0.7182; 0.9986 0.1681 0.9762; 0.1667 0.4164 0.9701; 0.9926 0.4954 0.2216; 0.1782 0.7425 0.2208; 0.9990 0.6652 0.4626; 0.1580 0.9098 0.4650; 0.0000 0.4995 0.7178; 0.1560 0.7553 0.7191; 0.0023 0.6653 0.9774; 0.1662 0.9166 0.9747; 0.3342 0.9996 0.2172; 0.4991 0.2564 0.2221; 0.3321 0.1762 0.4677; 0.4909 0.4256 0.4657; 0.3326 0.9977 0.7243; 0.4993 0.2401 0.7174; 0.3327 0.1666 0.9719; 0.4991 0.4208 0.9731; 0.3324 0.5086 0.2231; 0.5004 0.7344 0.2208; 0.3341 0.6566 0.4654; 0.5096 0.9064 0.4606; 0.3231 0.4962 0.7153; 0.5112 0.7529 0.7196; 0.3328 0.6650 0.9733; 0.4914 0.9084 0.9787; 0.6666 0.0021 0.2234; 0.8316 0.2614 0.2193; 0.6655 0.1690 0.4660; 0.8327 0.4167 0.4629; 0.6694 0.9998 0.7141; 0.8335 0.2509 0.7202; 0.6666 0.1778 0.9725; 0.8336 0.4199 0.9766; 0.6746 0.5026 0.2224; 0.8244 0.7440 0.2208; 0.6683 0.6639 0.4592; 0.8335 0.9170 0.4663; 0.6771 0.5050 0.7173; 0.8358 0.7510 0.7192; 0.6673 0.6644 0.9813; 0.8424 0.9112 0.9733"}}, "run_times": ["one route's r²SCAN+rVV10 relaxations and elastic bands in our DFT code, with starts and steps from PET-MAD (96 atoms): 591 s on 8 vCPUs (AMD EPYC 9755).", "a search for paths with PET-MAD, and its r²SCAN+rVV10 saddles in our DFT code, 2 runs (96 atoms): 2,926 to 7,013 s each on 16 vCPUs (AMD EPYC 9755, Intel Xeon Platinum 8124M).", "r²SCAN+rVV10 single points in our DFT code, with a search for lower electronic states and Bader charges (96 atoms): 318 s on 8 vCPUs (AMD EPYC 9755).", "the phases, bands and saddle relaxed again in r²SCAN, in our DFT code, with steps from PET-MAD (96 atoms): 441 s on 8 vCPUs (AMD EPYC 9755).", "r²SCAN single points in our DFT code, with a search for lower electronic states (96 atoms): 71 s on 8 vCPUs (AMD EPYC 9755).", "the phases, bands and saddle relaxed again in PBEsol, in our DFT code, with steps from PET-MAD (96 atoms): 318 s on 8 vCPUs (AMD EPYC 9755).", "PBEsol single points in our DFT code, with a search for lower electronic states (96 atoms): 56 s on 8 vCPUs (AMD EPYC 9755).", "the phases, bands and saddle relaxed again in LDA, in our DFT code, with steps from PET-MAD (96 atoms): 272 s on 8 vCPUs (AMD EPYC 9755).", "LDA single points in our DFT code, with a search for lower electronic states (96 atoms): 45 s on 8 vCPUs (AMD EPYC 9755).", "HSE06 single points in our DFT code, with a search for lower electronic states (96 atoms): 24 s on one H100.", "r²SCAN+rVV10 single points in our DFT code, with a search for lower electronic states and Berry phases (96 atoms): 169 s on 8 vCPUs (AMD EPYC 9755).", "r²SCAN single points in our DFT code, with a search for lower electronic states and Berry phases (96 atoms): 122 s on 8 vCPUs (AMD EPYC 9755).", "PBEsol single points in our DFT code, with a search for lower electronic states and Berry phases (96 atoms): 88 s on 8 vCPUs (AMD EPYC 9755).", "LDA single points in our DFT code, with a search for lower electronic states and Berry phases (96 atoms): 63 s on 8 vCPUs (AMD EPYC 9755)."]}